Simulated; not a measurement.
{"formula": "ZrFe2Pd8", "space_group": "C2/m", "property": "Bader charges", "method": {"name": "r²SCAN, with Bader's analysis of the density", "program": "our DFT code", "known_error": "In our tests on over 100 crystals, our DFT code's and VASP's mean charges of an element differed by 0.01 e in the median, and by about 0.3 e at most, in perchlorates, where our DFT code's match a calculation with all the electrons."}, "notes": ["Sites are numbered by element in the order of the structure's list, and are given only where an element's atoms differ by 0.05 e or more.", "A Bader charge is not an oxidation state: in a salt it's usually smaller, and in an alloy it also counts how the atoms share the space.", "Our own script averages the atoms' charges, and gives any maximum of the density on a bond between two like atoms of a non-metal or metalloid to those atoms.", "Electrons between the atoms, as in an electride, count as an atom's unless the density has a maximum there.", "The remaining notes are on the crystal's structure and ground state.", "r²SCAN puts the magnetic metals Cr, Fe and Co too low in energy beside many of their compounds, so one that has been made can seem unstable, most of all where that element is among its competing phases.", "r²SCAN can give a metal moments that are too large, or that the real one lacks, and can choose the wrong order."], "values": {"mean_charges_e": {"Zr": 1.82, "Fe": 0.78, "Pd": -0.42}, "charges_of_unlike_sites_e": {"Pd1": -0.42, "Pd2": -0.38, "Pd3": -0.49, "Pd4": -0.4}, "mean_basin_volumes_Å3": {"Zr": 12.3, "Fe": 10.8, "Pd": 16.4}}, "structure": {"cell": {"a": 13.881, "b": 3.988, "c": 6.28, "beta": 108.01}, "sites": [["Zr", "2a", 0, 0, 0], ["Fe", "4i", 0.2778, 0, 0.349], ["Pd", "4i", 0.1044, 0, 0.463], ["Pd", "4i", 0.1822, 0, 0.9211], ["Pd", "4i", 0.3544, 0, 0.7976], ["Pd", "4i", 0.456, 0, 0.2734]], "relaxed_in": "r²SCAN", "starting_structure": "a calculated one from the Alexandria database"}, "ground_state": {"method": "r²SCAN", "program": "our DFT code", "energy_above_hull_meV_per_atom": 44, "magnetic_order": "ferromagnetic"}, "run_times": {"this_property": ["Our DFT code, r²SCAN single point with Bader charges (11 atoms, 640 k-points, spin-polarised): 63 s on 16 vCPUs (AMD EPYC)."]}}